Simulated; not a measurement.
{"formula": "Au5In2", "space_group": "C2/c", "property": "electric field gradients and quadrupole couplings", "method": {"name": "r²SCAN", "program": "dft", "known_error": "These runs use's own PAW data, which differ from the ground state's."}, "notes": ["The gradients are for atoms at rest. Vzz is the tensor's principal value of largest size. A coupling is the size of eQVzz/h, for the isotope's tabulated quadrupole moment Q (Stone, IAEA, INDC(NDS)-0833, 2021). A site's number counts its element's sites in the structure's order.", "Spin–orbit coupling is left out, which can move the gradients at and beside Au and In. In our tests it moved some heavy elements' by next to nothing, and Bi's in Bi₂Se₃ by over half."], "caution": "Some of these results are doubtful; see the notes after them.", "structure": {"cell": {"a": 13.581, "b": 5.049, "c": 7.72, "beta": 96.86}, "sites": [["Au", "4e", 0, 0.1741, 0.25], ["Au", "8f", 0.0748, 0.3389, 0.6067], ["Au", "8f", 0.2229, 0.3705, 0.3285], ["In", "8f", 0.1324, 0.1672, 0.961]], "relaxed_in": "r²SCAN", "starting_structure": "a calculated one from the Alexandria database"}, "values": {"sites": {"Au1": {"Vzz_1e21_V_per_m2": 8.9, "asymmetry": 0.45, "Vzz_axis": "along a", "isotope": "197Au", "quadrupole_coupling_size_MHz": 118, "highest_NQR_line_MHz": 60.8}, "Au2": {"Vzz_1e21_V_per_m2": 6.29, "asymmetry": 0.73, "Vzz_axis": "at 34° to its shortest bond (to In)", "isotope": "197Au", "quadrupole_coupling_size_MHz": 83.2, "highest_NQR_line_MHz": 45.2}, "Au3": {"Vzz_1e21_V_per_m2": -10.7, "asymmetry": 0.14, "Vzz_axis": "at 81° to its shortest bond (to In)", "isotope": "197Au", "quadrupole_coupling_size_MHz": 141, "highest_NQR_line_MHz": 70.9}, "In": {"Vzz_1e21_V_per_m2": 4.72, "asymmetry": 0.88, "isotope": "115In", "quadrupole_coupling_size_MHz": 88.1, "highest_NQR_line_MHz": 13.7}}}, "ground_state": {"method": "r²SCAN", "program": "dft", "energy_above_hull_meV_per_atom": 11, "magnetic_order": "none"}, "notes_on_the_results": {"notes": ["At Au1, a coarser mesh of k-points changes the gradient by 6%.", "At Au2, a coarser mesh of k-points changes the gradient by 7%.", "By Löwdin's projections in the DFT code, Au1's d orbitals hold 9.72 electrons, and dxy + dx²−y² − (dxz + dyz)/2 − dz² is −0.01, with z along the axis of Vzz; Au2's d orbitals hold 9.72 electrons, and dxy + dx²−y² − (dxz + dyz)/2 − dz² is 0.00, with z along the axis of Vzz; Au3's d orbitals hold 9.72 electrons, and dxy + dx²−y² − (dxz + dyz)/2 − dz² is 0.00, with z along the axis of Vzz. These counts move charge from anions to cations, so they compare only between sites with like neighbours, and to about 0.03 electron. A positive imbalance makes Vzz more positive, but uneven p orbitals, which aren't counted, often outweigh it.", "The gradient at Au1, Au2 and Au3 is less sure than the known error says. Those of linear gold(I) were 11 to 38% too small, and those of square-planar gold(III) up to 1.9 mm/s off, most of all where the measured one is near zero.", "At In, a coarser mesh of k-points may change the gradient by up to a quarter, or by 0.04 × 10²¹ V/m² where it is small.", "Where the asymmetry is near 1, Vzz's sign and axis say little."]}, "run_times": {"this_property": ["r²SCAN single point with electric field gradients (14 atoms, 800 k-points): 91 s on 16 vCPUs (Intel Xeon).", "r²SCAN single point with electric field gradients on a coarser k-mesh as a check (14 atoms, 360 k-points): 68 s on 4 vCPUs (Intel Xeon).", "r²SCAN single point (14 atoms, 360 k-points): 22 s on 16 vCPUs (AMD EPYC).", "Together these used 35 vCPU-minutes."]}}